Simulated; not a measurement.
{"material": "amorphous Si₈₂Al₁₁B₇ oxynitride with 10% N", "family": "silicate glasses and oxynitrides", "design": {"base": "Si", "second": "B", "second_percent": 7, "third": "Al", "third_percent": 11, "fourth": null, "fourth_percent": 0, "nitrogen": 10}, "nominal_atomic_percent": {"Al": 3.9, "B": 2.48, "N": 6.45, "O": 58.07, "Si": 29.09}, "method": "One cell of this glass, which learned potentials quenched from the melt and DFT then relaxed. One cell's values scatter about the glass's. Springs kept the hot anions from pairing. So fast a quench leaves more disorder than a real glass has, and the composition may really crystallise or unmix. VASP then calculated the cells in r²SCAN+rVV10 at one k-point, without spin. A cell counts as relaxed if no force is over 0.15 eV/Å. A learned potential proposes how the ions follow a strain or a field, and directions in which it slides are pinned. That can leave one cell's modulus a fifth too high. The moduli are Voigt's averages, an upper bound. Neighbours are counted within 1.32 times the cation's usual distance to its three nearest anions, and their means are over the cations. The mean bond length averages each kind of bond's median. The formation energy is from the elements' crystals and molecules, whose runs had their own cutoff and k-meshes, with no correction. The electrons' responses are plain r²SCAN's. The spectrum is of independent electrons on a finer mesh, with the empty bands raised by HSE06's shift. Tauc's line is fitted where α is 30,000 to 200,000 per cm, and no gap is given where it ends well below the cells' lowest transitions. The index is at 633 nm, from ε∞ in a finite field, with that spectrum's dispersion.", "check_against_measurements": {"summary": "Against measurements on dense films and bulk glasses of oxides and oxynitrides, this method's mean error, and its root-mean-square error in a change, were: density 1% low and 5% (45 cases); Young's modulus 18% low and 21% (29 cases); index 1% high and 3% (34 cases); dielectric constant κ 3% low and 37% (76 cases); Tauc gap 13% low and 23% (31 cases, and 1 with no value). Over amorphous materials of all sorts, they were 1% high and 2% for 50 bond lengths, and 1% high and 13% for 53 coordination numbers. No formation energy or thermal conductivity was compared.", "properties": {"density": {"bar": "met", "least_change_taken_as_resolved": "12%"}, "Young's modulus": {"bar": "missed, with an error in a change of 21% (23% among films), against a bar of 11% and 64% for predicting no change", "least_change_taken_as_resolved": "26%"}, "refractive index": {"bar": "missed, with an error in a change of 4.1% among films, against a bar of 3.5% and 19% for predicting no change", "least_change_taken_as_resolved": "7%"}, "dielectric constant κ": {"bar": "missed, with an error in a change of 37% (45% among films), against a bar of 15% and 90% for predicting no change", "least_change_taken_as_resolved": "57%"}, "Tauc gap": {"bar": "missed, with an error in a change of 23%, against a bar of 9% and 39% for predicting no change", "least_change_taken_as_resolved": "26%"}, "mean bond length": {"bar": "missed, with an error in a change of 2.7% among films, against a bar of 2% and 22% for predicting no change", "least_change_taken_as_resolved": "4%"}, "mean coordination number": {"bar": "missed, with an error in a change of 13% (15% among films), against a bar of 10% and 69% for predicting no change", "least_change_taken_as_resolved": "17%"}}}, "caution": "Some of these results are doubtful; see the notes after them.", "atoms_in_the_cell": {"Al": 4, "B": 2, "N": 6, "O": 58, "Si": 29}, "density_g_per_cm3": 2.482, "youngs_modulus_gpa": 81.087, "mean_coordination": 4.0, "mean_bond_length_angstrom": 1.648, "formation_energy_ev_per_atom": -2.71, "static_dielectric_constant": 4.692, "refractive_index": 1.557, "tauc_gap_ev": 6.551, "bulk_modulus_gpa": 50.745, "shear_modulus_gpa": 32.864, "electronic_dielectric_constant": 2.393, "hse06_gap_between_levels_at_gamma_ev": 5.893, "failures": [], "structure_from_the_learned_potential": {"cubic_cell_side_angstrom": 10.972, "positions_angstrom": {"Al": [[5.856, 0.566, 9.011], [8.674, 2.453, 2.996], [7.573, 3.404, 5.325], [9.805, 4.509, 8.476]], "B": [[3.171, 0.484, 10.524], [0.532, 6.078, 3.54]], "N": [[8.286, 3.859, 9.417], [1.068, 5.442, 4.787], [1.601, 6.827, 0.284], [0.767, 7.455, 3.127], [9.796, 3.057, 1.639], [3.269, 3.509, 5.181]], "O": [[1.463, 2.039, 1.954], [10.782, 4.33, 7.061], [6.178, 2.15, 8.357], [4.928, 10.309, 8.251], [5.444, 3.891, 2.336], [10.126, 3.273, 4.89], [5.671, 9.259, 6.062], [4.544, 0.77, 10.286], [7.527, 7.729, 5.132], [6.32, 6.07, 3.253], [10.279, 1.341, 3.443], [10.088, 0.729, 6.107], [0.088, 8.928, 0.894], [0.125, 5.313, 9.264], [5.429, 1.421, 4.171], [10.435, 0.431, 1.065], [5.064, 1.523, 1.658], [3.287, 8.649, 6.917], [7.536, 4.921, 1.077], [7.006, 10.193, 4.081], [4.23, 7.456, 10.342], [8.443, 1.266, 8.095], [9.15, 7.327, 7.36], [8.483, 9.594, 1.08], [6.81, 8.244, 10.485], [5.788, 9.957, 1.165], [5.971, 3.347, 10.798], [2.495, 4.389, 2.781], [7.946, 1.754, 4.744], [5.885, 3.55, 5.587], [3.765, 6.068, 4.283], [5.507, 7.719, 8.169], [5.244, 8.226, 3.716], [10.897, 1.117, 8.606], [10.429, 7.775, 9.616], [1.377, 9.365, 5.077], [4.247, 6.494, 1.735], [9.325, 5.707, 5.303], [7.558, 1.228, 2.409], [10.703, 5.248, 2.83], [1.758, 10.718, 7.324], [7.815, 3.973, 3.559], [3.927, 1.42, 6.151], [10.06, 8.212, 5.159], [2.748, 8.505, 1.586], [10.35, 9.752, 3.158], [7.079, 10.864, 10.078], [0.726, 8.298, 7.408], [1.99, 2.352, 7.598], [8.169, 3.597, 6.942], [2.147, 0.757, 9.751], [6.328, 5.788, 9.844], [9.638, 9.838, 7.994], [1.308, 1.702, 5.143], [10.011, 5.879, 0.486], [3.134, 10.891, 0.796], [0.961, 4.186, 0.682], [3.452, 3.272, 0.627]], "Si": [[4.829, 6.732, 3.245], [7.122, 9.69, 0.183], [5.742, 7.293, 9.714], [4.759, 0.164, 0.92], [4.819, 8.987, 7.384], [10.643, 4.721, 5.54], [3.285, 7.251, 0.648], [6.384, 8.831, 4.713], [2.674, 4.85, 4.337], [7.105, 4.504, 10.499], [2.525, 2.259, 6.07], [8.937, 7.236, 5.732], [1.199, 7.964, 1.532], [7.675, 2.714, 8.227], [2.125, 3.475, 1.521], [0.195, 8.734, 4.141], [6.9, 0.819, 3.83], [10.845, 1.745, 1.89], [10.688, 1.723, 4.993], [10.485, 4.582, 1.36], [9.741, 0.453, 7.687], [1.812, 9.238, 6.659], [4.994, 3.02, 1.059], [10.238, 8.322, 8.114], [6.807, 4.747, 2.518], [9.991, 9.927, 1.566], [1.494, 0.99, 8.307], [4.757, 2.505, 5.206], [0.137, 6.46, 10.356]]}}, "structure_relaxed_by_dft": {"cubic_cell_side_angstrom": 10.938, "positions_angstrom": {"Al": [[5.772, 0.56, 8.991], [8.713, 2.504, 3.078], [7.646, 3.474, 5.372], [9.721, 4.343, 8.331]], "B": [[3.064, 0.455, 10.565], [0.549, 6.099, 3.503]], "N": [[8.277, 3.747, 9.455], [1.059, 5.461, 4.76], [1.581, 6.786, 0.187], [0.838, 7.451, 3.055], [9.794, 3.058, 1.675], [3.304, 3.599, 5.294]], "O": [[1.467, 2.001, 1.932], [10.826, 4.19, 6.972], [6.104, 2.147, 8.339], [4.923, 10.228, 8.22], [5.453, 3.85, 2.383], [10.054, 3.258, 4.805], [5.628, 9.218, 5.991], [4.44, 0.703, 10.257], [7.521, 7.753, 5.026], [6.286, 6.079, 3.219], [10.307, 1.303, 3.448], [10.061, 0.706, 6.07], [0.085, 8.913, 0.839], [0.01, 5.233, 9.161], [5.419, 1.538, 4.193], [10.371, 0.431, 1.044], [5.101, 1.469, 1.653], [3.258, 8.615, 6.886], [7.523, 4.901, 1.095], [6.95, 10.235, 4.05], [4.243, 7.362, 10.233], [8.334, 1.199, 8.018], [9.066, 7.359, 7.289], [8.427, 9.545, 1.065], [6.799, 8.214, 10.377], [5.719, 9.851, 1.139], [5.954, 3.321, 10.793], [2.501, 4.307, 2.852], [7.938, 1.8, 4.789], [5.958, 3.613, 5.674], [3.745, 6.108, 4.244], [5.512, 7.64, 8.067], [5.219, 8.25, 3.613], [10.812, 1.202, 8.543], [10.362, 7.717, 9.557], [1.355, 9.384, 5.057], [4.212, 6.434, 1.677], [9.242, 5.631, 5.343], [7.572, 1.319, 2.443], [10.634, 5.287, 2.832], [1.722, 10.691, 7.349], [7.822, 4.019, 3.594], [3.972, 1.49, 6.215], [10.091, 8.065, 5.069], [2.765, 8.469, 1.452], [10.303, 9.696, 3.121], [7.0, 10.868, 10.078], [0.701, 8.262, 7.36], [2.056, 2.354, 7.698], [8.257, 3.591, 7.023], [2.014, 0.712, 9.818], [6.371, 5.734, 9.78], [9.618, 9.821, 7.993], [1.329, 1.795, 5.225], [9.975, 5.845, 0.468], [3.078, 10.874, 0.895], [0.995, 4.207, 0.724], [3.464, 3.241, 0.671]], "Si": [[4.796, 6.741, 3.178], [7.07, 9.643, 0.163], [5.759, 7.223, 9.616], [4.714, 0.125, 0.928], [4.805, 8.924, 7.327], [10.623, 4.695, 5.489], [3.269, 7.175, 0.551], [6.35, 8.843, 4.632], [2.677, 4.877, 4.373], [7.112, 4.451, 10.487], [2.563, 2.326, 6.156], [8.893, 7.207, 5.669], [1.209, 7.938, 1.434], [7.623, 2.661, 8.267], [2.135, 3.448, 1.556], [0.229, 8.702, 4.083], [6.879, 0.906, 3.844], [10.812, 1.725, 1.881], [10.687, 1.718, 4.987], [10.461, 4.577, 1.372], [9.685, 0.456, 7.646], [1.789, 9.225, 6.64], [5.005, 2.984, 1.1], [10.179, 8.292, 8.069], [6.8, 4.739, 2.536], [9.94, 9.887, 1.53], [1.457, 1.0, 8.339], [4.794, 2.6, 5.285], [0.1, 6.378, 10.255]]}}, "notes_on_the_results": {"known_limit": "Over the 6 cells of amorphous Si₈₂Al₁₁B₇ oxynitride with 10% N, 2 of the 15 B atoms have only two neighbours. The learned potential's fast quench often leaves such atoms, so boron's coordination here, and the properties that depend on it, needn't be a real glass's."}, "run_times": ["melt and quench on the learned potential PET-MAD-S 1.6 (with VASP's single points, to correct its pressure), 6 runs (99 to 104 atoms): 4,128 to 4,385 s each on 4 vCPUs (AMD EPYC).", "r²SCAN+rVV10 relaxation in VASP, 6 runs (99 to 104 atoms): 273 to 668 s each on 16 vCPUs (AMD EPYC, Intel Xeon).", "r²SCAN response to a field in VASP, 4 runs (99 to 101 atoms): 1,029 to 1,500 s each on 16 vCPUs (AMD EPYC, Intel Xeon).", "r²SCAN response to a field in VASP (again, by damped steps, as the Born charges had missed their sum rule), 3 runs (99 to 101 atoms): 724 to 1,250 s each on 16 vCPUs (AMD EPYC).", "r²SCAN+rVV10 force constants in VASP, 4 runs (99 to 101 atoms): 264 to 711 s each on 16 vCPUs (AMD EPYC, Intel Xeon).", "r²SCAN+rVV10 elastic constants in VASP, 6 runs (99 to 104 atoms): 718 to 1,244 s each on 16 vCPUs (AMD EPYC, Intel Xeon).", "HSE06 levels in VASP, 4 runs (99 to 101 atoms): 86 to 161 s each on 16 vCPUs (AMD EPYC).", "r²SCAN optical spectrum in VASP, 4 runs (99 to 101 atoms): 448 to 598 s each on 16 vCPUs (AMD EPYC, Intel Xeon)."]}